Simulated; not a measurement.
{"material": "amorphous Si₈₄Ca₁₆ oxynitride with 72% N", "family": "silicate glasses and oxynitrides", "design": {"base": "Si", "second": "Ca", "second_percent": 16, "third": null, "third_percent": 0, "fourth": null, "fourth_percent": 0, "nitrogen": 72}, "nominal_atomic_percent": {"Ca": 6.8, "N": 41.4, "O": 16.1, "Si": 35.7}, "method": "The learned potential PET-MAD-S 1.6 cooled 6 melts of about 100 atoms (starting temperature 3600 to 3900 K) at 80 to 86 K/ps, with its pressure corrected to DFT's, to 45% of their starting temperature, and then to 300 K in a few ps. r²SCAN+rVV10 then relaxed each glass's atoms and volume at 0 K. Springs kept the hot anions from pairing. So fast a quench leaves more disorder than a real glass has, and the composition may really crystallise or unmix. VASP then calculated the cells in r²SCAN+rVV10 at one k-point, without spin. A cell counts as relaxed if no force is over 0.15 eV/Å. A learned potential proposes how the ions follow a strain or a field, and directions in which it slides are pinned. That can leave one cell's modulus a fifth too high. The moduli are Voigt's averages, an upper bound. Neighbours are counted within 1.32 times the cation's usual distance to its three nearest anions, and their means are over the cations. The mean bond length averages each kind of bond's median. The formation energy is from the elements' crystals and molecules, whose runs had their own cutoff and k-meshes, with no correction. The electrons' responses are plain r²SCAN's. The spectrum is of independent electrons on a finer mesh, with the empty bands raised by HSE06's shift. Tauc's line is fitted where α is 30,000 to 200,000 per cm, and no gap is given where it ends well below the cells' lowest transitions. The index is at 633 nm, from ε∞ in a finite field, with that spectrum's dispersion.", "check_against_measurements": {"summary": "Against measurements on dense films and bulk glasses of oxides and oxynitrides, this method's mean error, and its root-mean-square error in a change, were: density 1% low and 5% (45 cases); Young's modulus 18% low and 21% (29 cases); index 1% high and 3% (34 cases); dielectric constant κ 3% low and 37% (76 cases); Tauc gap 13% low and 23% (31 cases, and 1 with no value). Over amorphous materials of all sorts, they were 1% high and 2% for 50 bond lengths, and 1% high and 13% for 53 coordination numbers. No formation energy or thermal conductivity was compared.", "properties": {"density": {"bar": "met", "least_change_taken_as_resolved": "12%"}, "Young's modulus": {"bar": "missed, with an error in a change of 21% (23% among films), against a bar of 11% and 64% for predicting no change", "least_change_taken_as_resolved": "26%"}, "refractive index": {"bar": "missed, with an error in a change of 4.1% among films, against a bar of 3.5% and 19% for predicting no change", "least_change_taken_as_resolved": "7%"}, "dielectric constant κ": {"bar": "missed, with an error in a change of 37% (45% among films), against a bar of 15% and 90% for predicting no change", "least_change_taken_as_resolved": "45%"}, "Tauc gap": {"bar": "missed, with an error in a change of 23%, against a bar of 9% and 39% for predicting no change", "least_change_taken_as_resolved": "26%"}, "mean bond length": {"bar": "missed, with an error in a change of 2.7% among films, against a bar of 2% and 22% for predicting no change", "least_change_taken_as_resolved": "4%"}, "mean coordination number": {"bar": "missed, with an error in a change of 13% (15% among films), against a bar of 10% and 69% for predicting no change", "least_change_taken_as_resolved": "17%"}}}, "density_g_per_cm3": {"mean": 2.879, "standard_error": 0.013, "cells": 6}, "youngs_modulus_gpa": {"mean": 166.007, "standard_error": 2.752, "cells": 6}, "refractive_index": {"mean": 1.896, "standard_error": 0.006, "cells": 4}, "static_dielectric_constant": {"mean": 8.934, "standard_error": 0.413, "cells": 4}, "tauc_gap_ev": {"mean": 4.705, "standard_error": 0.259, "cells": 4}, "mean_coordination": {"mean": 4.337, "standard_error": 0.031, "cells": 6}, "mean_bond_length_angstrom": {"mean": 1.898, "standard_error": 0.007, "cells": 6}, "formation_energy_ev_per_atom": {"mean": -1.641, "standard_error": 0.008, "cells": 6}, "reuss_lower_bound_on_youngs_modulus_gpa": 159.168, "neighbours": {"Ca": {"N": {"number": 4.0, "median_distance_angstrom": 2.548}, "O": {"number": 2.146, "median_distance_angstrom": 2.443}}, "N": {"Ca": {"number": 0.661, "median_distance_angstrom": 2.548}, "Si": {"number": 2.71, "median_distance_angstrom": 1.734}}, "O": {"Ca": {"number": 0.907, "median_distance_angstrom": 2.443}, "Si": {"number": 1.876, "median_distance_angstrom": 1.656}}, "Si": {"N": {"number": 3.14, "median_distance_angstrom": 1.734}, "O": {"number": 0.85, "median_distance_angstrom": 1.656}}}, "spectrum": {"note": "Near and below the gap it includes the defect states that so fast a quench leaves.", "photon_energy_ev": [3.7, 4.2, 4.7, 5.2, 5.7, 6.2, 6.7, 7.2, 7.7], "epsilon_2": [0.006, 0.028, 0.062, 0.191, 0.375, 0.763, 1.343, 2.004, 2.564]}, "notes_on_the_results": {"remarks": ["HSE06's highest filled and lowest empty levels at Γ, which may be a defect's, lie 4.15, 3.81, 4.20, 3.25 eV apart in the cells. It puts the six levels on each side of the gap 0.95 eV further apart, on average, than r²SCAN does.", "Tauc's line is fitted to the cells' mean r²SCAN spectrum of independent electrons, raised by that much, where α is 30,000 to 200,000 cm⁻¹. α first reaches 10,000 cm⁻¹ at 4.80 eV and 100,000 cm⁻¹ at 6.15 eV.", "The cells' own indices are 1.889, 1.890, 1.889, 1.915, and those cells' mean density is 2.869 g/cm³."]}, "run_times": ["melt and quench on the learned potential PET-MAD-S 1.6 (with VASP's single points, to correct its pressure), 6 runs (97 to 101 atoms): 6,539 to 9,449 s each on 4 vCPUs (AMD EPYC).", "r²SCAN+rVV10 relaxation in VASP, 6 runs (97 to 101 atoms): 272 to 1,332 s each on 16 vCPUs (AMD EPYC, Intel Xeon).", "r²SCAN response to a field in VASP, 4 runs (97 to 101 atoms): 634 to 1,443 s each on 16 vCPUs (AMD EPYC, Intel Xeon).", "r²SCAN+rVV10 force constants in VASP, 4 runs (97 to 101 atoms): 523 to 775 s each on 16 vCPUs (AMD EPYC, Intel Xeon).", "r²SCAN+rVV10 elastic constants in VASP, 6 runs (97 to 101 atoms): 757 to 993 s each on 16 vCPUs (AMD EPYC, Intel Xeon).", "HSE06 levels in VASP, 4 runs (97 to 101 atoms): 93 to 197 s each on 16 vCPUs (AMD EPYC, Intel Xeon).", "r²SCAN optical spectrum in VASP, 4 runs (97 to 101 atoms): 432 to 641 s each on 16 vCPUs (AMD EPYC, Intel Xeon)."]}